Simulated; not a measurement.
{"formula": "C12H10N2O3", "space_group": "P-1", "property": "electric field gradients and quadrupole couplings", "method": {"name": "r²SCAN+rVV10", "program": "dft", "known_error": "In our tests on 74 crystals, 83 quadrupole couplings of various elements lay typically 10% from the measured ones, and within 25% four times in five, though small ones can be far off."}, "notes": ["The gradients are for atoms at rest. Vzz is the tensor's principal value of largest size. A coupling is the size of eQVzz/h, for the isotope's tabulated quadrupole moment Q (Stone, IAEA, INDC(NDS)-0833, 2021). A site's number counts its element's sites in the structure's order.", "Our tests had no ²H, and no ¹⁴N in a molecule. Where water or a CH₃, NH₃ or NH₄ group turns, a measured coupling is an average, and can be far smaller.", "The remaining notes are on the crystal's structure and ground state.", "In a crystal of molecules, the gap in r²SCAN+rVV10 was typically 35 to 45% narrower than by G₀W₀ in our tests."], "caution": "Some of these results are doubtful; see the notes after them.", "structure": {"cell": {"a": 7.101, "b": 8.194, "c": 9.104, "alpha": 103.82, "beta": 97.72, "gamma": 95.49}, "sites": [["C", "2i", 0.07, 0.2613, 0.0055], ["C", "2i", 0.1168, 0.7068, 0.9649], ["C", "2i", 0.1636, 0.5754, 0.8521], ["C", "2i", 0.2249, 0.8627, 0.6034], ["C", "2i", 0.2318, 0.026, 0.5862], ["C", "2i", 0.2474, 0.7314, 0.4807], ["C", "2i", 0.2611, 0.0574, 0.4468], ["C", "2i", 0.2739, 0.7646, 0.3416], ["C", "2i", 0.2809, 0.9277, 0.3196], ["C", "2i", 0.3065, 0.9578, 0.1661], ["C", "2i", 0.363, 0.5936, 0.8644], ["C", "2i", 0.4352, 0.7354, 0.9844], ["H", "2i", 0.0617, 0.4793, 0.7702], ["H", "2i", 0.1852, 0.3559, 0.0823], ["H", "2i", 0.2022, 0.0358, 0.1322], ["H", "2i", 0.2013, 0.838, 0.7118], ["H", "2i", 0.2137, 0.1298, 0.6796], ["H", "2i", 0.244, 0.6027, 0.4931], ["H", "2i", 0.289, 0.6608, 0.2465], ["H", "2i", 0.4482, 0.0268, 0.1735], ["H", "2i", 0.4463, 0.5156, 0.7928], ["H", "2i", 0.4187, 0.207, 0.9683], ["O", "2i", 0.1091, 0.1427, 0.9078], ["O", "2i", 0.2269, 0.3372, 0.5482], ["O", "2i", 0.3179, 0.273, 0.327], ["N", "2i", 0.2688, 0.2338, 0.4399], ["N", "2i", 0.2871, 0.8036, 0.044]], "relaxed_in": "r²SCAN+rVV10", "starting_structure": "a measured one from the Crystallography Open Database"}, "values": {"sites": {"C1": {"Vzz_1e21_V_per_m2": 4.47, "asymmetry": 0.25}, "C2": {"Vzz_1e21_V_per_m2": 2.03, "asymmetry": 1.0}, "C3": {"Vzz_1e21_V_per_m2": 2.59, "asymmetry": 0.15}, "C4": {"Vzz_1e21_V_per_m2": 3.03, "asymmetry": 0.03}, "C5": {"Vzz_1e21_V_per_m2": 3.6, "asymmetry": 0.33}, "C6": {"Vzz_1e21_V_per_m2": 3.99, "asymmetry": 0.1}, "C7": {"Vzz_1e21_V_per_m2": -2.74, "asymmetry": 0.99}, "C8": {"Vzz_1e21_V_per_m2": 2.58, "asymmetry": 0.23}, "C9": {"Vzz_1e21_V_per_m2": 2.97, "asymmetry": 0.35}, "C10": {"Vzz_1e21_V_per_m2": 3.36, "asymmetry": 0.48}, "C11": {"Vzz_1e21_V_per_m2": 1.78, "asymmetry": 0.25}, "C12": {"Vzz_1e21_V_per_m2": -2.85, "asymmetry": 0.22}, "H1": {"Vzz_1e21_V_per_m2": 2.95, "asymmetry": 0.05, "isotope": "2H", "quadrupole_coupling_size_MHz": 0.204, "highest_NQR_line_MHz": 0.155}, "H2": {"Vzz_1e21_V_per_m2": 2.49, "asymmetry": 0.08, "isotope": "2H", "quadrupole_coupling_size_MHz": 0.172, "highest_NQR_line_MHz": 0.132}, "H3": {"Vzz_1e21_V_per_m2": 2.77, "asymmetry": 0.08, "isotope": "2H", "quadrupole_coupling_size_MHz": 0.191, "highest_NQR_line_MHz": 0.147}, "H4": {"Vzz_1e21_V_per_m2": 2.85, "asymmetry": 0.04, "isotope": "2H", "quadrupole_coupling_size_MHz": 0.197, "highest_NQR_line_MHz": 0.15}, "H5": {"Vzz_1e21_V_per_m2": 2.81, "asymmetry": 0.02, "isotope": "2H", "quadrupole_coupling_size_MHz": 0.194, "highest_NQR_line_MHz": 0.147}, "H6": {"Vzz_1e21_V_per_m2": 2.72, "asymmetry": 0.04, "isotope": "2H", "quadrupole_coupling_size_MHz": 0.188, "highest_NQR_line_MHz": 0.143}, "H7": {"Vzz_1e21_V_per_m2": 2.87, "asymmetry": 0.07, "isotope": "2H", "quadrupole_coupling_size_MHz": 0.199, "highest_NQR_line_MHz": 0.152}, "H8": {"Vzz_1e21_V_per_m2": 2.69, "asymmetry": 0.08, "isotope": "2H", "quadrupole_coupling_size_MHz": 0.186, "highest_NQR_line_MHz": 0.143}, "H9": {"Vzz_1e21_V_per_m2": 3.03, "asymmetry": 0.06, "isotope": "2H", "quadrupole_coupling_size_MHz": 0.209, "highest_NQR_line_MHz": 0.16}, "H10": {"Vzz_1e21_V_per_m2": 2.66, "asymmetry": 0.1, "isotope": "2H", "quadrupole_coupling_size_MHz": 0.184, "highest_NQR_line_MHz": 0.143}, "O1": {"Vzz_1e21_V_per_m2": -16.8, "asymmetry": 0.09, "isotope": "17O", "quadrupole_coupling_size_MHz": 10.4, "highest_NQR_line_MHz": 3.12}, "O2": {"Vzz_1e21_V_per_m2": -21.9, "asymmetry": 0.69, "isotope": "17O", "quadrupole_coupling_size_MHz": 13.5, "highest_NQR_line_MHz": 3.77}, "O3": {"Vzz_1e21_V_per_m2": -22.4, "asymmetry": 0.67, "isotope": "17O", "quadrupole_coupling_size_MHz": 13.8, "highest_NQR_line_MHz": 3.87}, "N1": {"Vzz_1e21_V_per_m2": -2.4, "asymmetry": 0.1, "Vzz_axis": "along b", "isotope": "14N", "quadrupole_coupling_size_MHz": 1.18, "highest_NQR_line_MHz": 0.917}, "N2": {"Vzz_1e21_V_per_m2": -5.35, "asymmetry": 0.18, "Vzz_axis": "at 89° to its shortest bond (to C)", "isotope": "14N", "quadrupole_coupling_size_MHz": 2.64, "highest_NQR_line_MHz": 2.1}}}, "ground_state": {"method": "r²SCAN+rVV10", "program": "dft", "energy_above_hull_meV_per_atom": 357, "magnetic_order": "none"}, "notes_on_the_results": {"notes": ["By Löwdin's projections, N1's p orbital along the axis of Vzz holds 1.13 electrons, and the two across it 1.06 each on average; N2's p orbital along the axis of Vzz holds 1.47 electrons, and the two across it 1.19 each on average. These counts move charge from anions to cations, so they compare only between sites with like neighbours, and to about 0.03 electron. In our tests such counts followed large changes of a gradient, but not always those of about 10%.", "Where the asymmetry is near 1, Vzz's sign and axis say little.", "The remaining notes are on the crystal's structure and ground state.", "Its volume ends 5% smaller than in the measured structure from which it began. The calculation leaves out thermal and zero-point expansion."]}, "run_times": {"this_property": ["r²SCAN+rVV10 single point with electric field gradients (54 atoms, 96 k-points): 44 s on 16 vCPUs (Intel Xeon).", "r²SCAN+rVV10 single point (54 atoms, 96 k-points): 20 s on 16 vCPUs (AMD EPYC).", "Together these used 17 vCPU-minutes."]}}